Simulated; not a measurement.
{"formula": "Li3SrCuN2", "space_group": "I4_1md", "property": "band gap", "method": {"name": "HSE06, without phonons or spin–orbit coupling, but for the values that name the coupling", "program": "dft", "known_error": "In our tests on 80 compounds of Cu or Ag, HSE06 missed the measured gap by 0.35 eV on average, and was usually too narrow."}, "notes": ["HSE06's band edges were sought on its k-mesh, at points where the ground state's bands lie at or near their edges, and where its own levels pointed to a narrower gap. So a place that symmetry doesn't fix is usually taken from those bands, and is only rough.", "Coordinates of k are in the reciprocal axes of the conventional cell."], "values": {"band_gap_eV": 1.34, "gap_type": "indirect", "valence_top_at": "zone-boundary point k = (0.5, 0, 0.5)", "conduction_bottom_at": "near k = (0.5, 0.5, 0)", "least_direct_gap_eV": 1.53, "least_direct_gap_at": "near k = (0.5, 0.5, 0)", "band_gap_with_spin_orbit_eV": 1.33}, "structure": {"cell": {"a": 3.716, "c": 27.363}, "sites": [["Li", "4a", 0, 0, 0], ["Li", "4a", 0, 0, 0.2058], ["Li", "4a", 0, 0, 0.5262], ["Sr", "4a", 0, 0, 0.101], ["Cu", "4a", 0, 0, 0.6746], ["N", "4a", 0, 0, 0.2839], ["N", "4a", 0, 0, 0.9214]], "relaxed_in": "r²SCAN", "starting_structure": "a calculated one, made by putting other elements into a structure from the Materials Project or the Crystallography Open Database and relaxing it with the learned potential PET-OMat"}, "ground_state": {"method": "r²SCAN", "program": "dft", "energy_above_hull_meV_per_atom": 18, "band_gap_eV": 0.53, "magnetic_order": "none"}, "notes_on_the_results": {"notes": ["The gap with spin–orbit coupling is HSE06's, less the 0.01 eV that the coupling takes from the gap in r²SCAN on this structure."]}, "run_times": {"this_property": ["HSE06 single point with band energies (14 atoms, 81 k-points, bands at 4 k-points): 31 s on 16 vCPUs (Intel Xeon).", "r²SCAN+SOC single point with band energies (14 atoms, 81 k-points, with a search for the band edges over many further k-points): 35 s on 16 vCPUs (Intel Xeon).", "Together these used 18 vCPU-minutes.", "Of these, the runs added for a study of the band edges with spin–orbit coupling (methods run: r²SCAN+SOC) used 9.3 vCPU-minutes.", "A calculation may also rest on runs that weren't added for it."]}}